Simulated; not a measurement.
{"formula": "KCuF3", "space_group": "I4/mcm", "property": "the optical frequencies, with the atoms that move in each", "method": {"name": "lattice dynamics at Γ, starting from the crystal as relaxed in B3LYP", "program": "our DFT code", "as_run": ["Our DFT code calculated the vibrations at Γ by perturbation theory in B3LYP, for the relaxed crystal, in its magnetic order. The force constants come from a coarser k-mesh than usual, on which soft polar vibrations come out too soft."], "in_general": "The harmonic frequencies at the zone centre of the primitive cell are calculated in the ground state's own method and magnetic order, for a metal or an insulator. They leave out the longitudinal shift, anharmonicity and the rest of the zone, so they can't show that a crystal is stable. Against 15 or more crystals' measurements, r²SCAN's and HSE06's highest frequency was typically 2 or 3% off, more if soft. Our DFT code gives the force constants, or VASP the forces on displaced atoms, from which our own scripts take them. The scripts impose the crystal's symmetry and the acoustic sum rule, and find the modes."}, "notes": ["Our DFT code calculated the vibrations at Γ by perturbation theory in B3LYP, for the relaxed crystal, in its magnetic order. The force constants come from a coarser k-mesh than usual, on which soft polar vibrations come out too soft."], "caution": "Some of these results are doubtful; see the notes after them.", "values": {"lowest_optical_vibration_at_Γ_in_cm⁻¹": null, "highest_vibration_at_Γ_without_the_longitudinal_shift_in_cm⁻¹": null}, "structure": {"cell": {"a": 6.003, "c": 7.879}, "sites": [["K", "4a", 0, 0, 0.25], ["Cu", "4d", 0, 0.5, 0], ["F", "4b", 0, 0.5, 0.25], ["F", "8h", 0.2223, 0.7223, 0]], "relaxed_in": "B3LYP", "starting_structure": "a measured one from the Crystallography Open Database"}, "notes_on_the_results": {"notes": ["This tool's values are printed only as calculated, and are too unsure to count as results. It has a soft vibration that may be polar, which may need a finer k-mesh than is used for a cell of this size.", "Optical vibrations at Γ in cm⁻¹, each with the element that has the largest share of its kinetic energy: 28i (×2, 99% F), 39 (100% F), 103 (×2, 71% K), 107 (75% K), 108 (×2, 98% K), 123 (97% K), 133 (×2, 58% F), 173 (90% F), 175 (×2, 52% F), 200 (97% F), 229 (66% F), 234 (×2, 67% F), 248 (×2, 99% F), 276 (100% F), 285 (90% Cu), 371 (100% F), 455 (86% F), 482 (×2, 67% F), 528 (100% F). In a polar crystal these are the transverse frequencies.", "The lowest frequency is too near zero to tell whether the crystal would distort, since for such a vibration a real one under 29 cm⁻¹ can't be told from an imaginary one.", "By site, the lowest vibration's kinetic energy is 56% F1 and 43% F2.", "With an imaginary vibration, no element's frequency in step with its copies is given, nor the root mean square of all."]}, "run_times": {"this_calculation": ["Our DFT code, B3LYP DFPT Γ-point phonons with their ground state (20 atoms, 3×3×3 k-mesh, spin-polarised): 21 min on 32 vCPUs (Intel Xeon)."]}}